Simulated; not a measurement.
{"formula": "Ag2CdGeS4", "space_group": "Pmn2_1", "property": "self-trapping of a carrier as a small polaron", "of": {"carrier": "hole"}, "method": {"name": "r²SCAN supercell at one k-point, searched from several distortions in PBEsol, with the carrier's self-interaction avoided by taking its energy from an orbital of the distorted, neutral cell and its forces from a run with a twentieth of it", "program": "VASP 6.6.1, with our DFT code for the permittivities", "known_error": "In 34 cases in oxides and halides, of which only three were free holes, it agreed with measurement on whether a carrier traps itself."}, "notes": ["A starting distortion around a single atom was calculated for S and Ag, and for no other element.", "Only a few of the crystal's bonds and sites were distorted, so a trap elsewhere isn't ruled out.", "The remaining notes are on the crystal's structure and ground state.", "r²SCAN puts Cu's and Ag's filled d levels too high, so such a compound's gap is typically 0.6 to 1.1 eV too narrow, and can close."], "caution": "Some of these results are doubtful; see the notes after them.", "structure": {"cell": {"a": 7.79, "b": 7.096, "c": 6.656}, "sites": [["Ag", "4b", 0.242, 0.1725, 0], ["Cd", "2a", 0, 0.3583, 0.4812], ["Ge", "2a", 0, 0.6734, 0.9847], ["S", "2a", 0, 0.3809, 0.8657], ["S", "2a", 0, 0.68, 0.319], ["S", "4b", 0.2317, 0.8308, 0.8778]], "relaxed_in": "r²SCAN", "starting_structure": "a calculated one from the Materials Project"}, "values": {"trapping_energy_eV": 0.0}, "ground_state": {"method": "r²SCAN", "program": "our DFT code", "energy_above_hull_meV_per_atom": 0, "magnetic_order": "none"}, "notes_on_the_results": {"notes": ["The supercell has 48 atoms, and its images lie 9.7 Å apart. In that cell, at one mean-value k-point, away from Γ, VASP relaxed six starting distortions with PBEsol, in which none bound the hole, and then the likeliest of them with r²SCAN. In r²SCAN, at that k-point, the undistorted cell's highest filled orbital is 51% on S and 45% on Ag, counting only what lies within spheres about the atoms.", "No self-trapped hole was found. From the likeliest starting structure it spread too far to count as localised in both functionals, even when the forces that it exerts on the atoms were artificially increased. So the trapping energy is given as 0. A large polaron, wider than the cell, isn't ruled out.", "Another form of this crystal is 3 meV per atom lower, so this one may be unstable to a distortion that this supercell can't hold."]}, "run_times": {"this_property": ["Our DFT code, r²SCAN single point (16 atoms, 36 k-points): 12 s on 4 vCPUs (AMD EPYC).", "Our DFT code, r²SCAN DFPT Γ-point phonons, permittivity and Born charges with their ground state (16 atoms, 72 k-points, 294-point k-mesh for the density and further k-points of its own for the field's response): 6.5 min on 16 vCPUs (Intel Xeon).", "pydefect, finite-size charge corrections, 3 runs: 2 s each on 4 vCPUs, summing to 6 s."]}}